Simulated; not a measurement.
{"formula": "Ba2Zn5Ge", "space_group": "Cmcm", "property": "optical response and colour of a metal", "method": {"name": "r²SCAN", "program": "dft", "known_error": "In our tests on 21 metals, its reflectance near 633 nm missed the measured one by 4 percentage points in the median, but by 19 to 28 in copper, TiN and AuAl₂, and in an earlier test by 38 in VN."}, "notes": ["The spectrum is that of independent particles, without local fields or spin–orbit coupling. The free electrons' damping isn't calculated, but taken as 0.1 eV. The transitions between bands are smeared by 0.1 eV, and their lifetimes, which would smooth peaks and dips, are left out.", "A reflectance is a flat surface's at normal incidence, and the colour is that of its mirror reflection in daylight. They and ε are means over polarisations. The film is free-standing and has that mean ε, and the sunlight is AM1.5G. The sphere is far smaller than the wavelength, and a value for a range is a mean over photon energy. The dip is the lowest clear local minimum from 390 to 750 nm, and its place is only rough.", "The lowest plasmon is taken as the first energy at which ε₁ rises through zero with an ε₂ under 2, or under 5 if that zero is sharp. The strongest peak of energy loss can lie far higher. Over 8 eV ε₁ often grazes zero, so the plasmon can be many eV wide, and another zero could have counted. Its energy hasn't been tested against measurement."], "structure": {"cell": {"a": 4.879, "b": 16.863, "c": 9.159}, "sites": [["Ba", "4a", 0, 0, 0], ["Ba", "4c", 0, 0.2096, 0.25], ["Zn", "4c", 0, 0.4116, 0.25], ["Zn", "8f", 0, 0.186, 0.6091], ["Zn", "8f", 0, 0.3505, 0.5138], ["Ge", "4c", 0, 0.5641, 0.25]], "relaxed_in": "r²SCAN", "starting_structure": "a calculated one from the Alexandria database"}, "values": {"unscreened_plasma_energy_of_free_electrons_eV": 2.41, "least_unscreened_plasma_energy_over_polarisations_eV": 2.12, "polarisation_of_plasmon_and_onset": "along c", "lowest_plasmon_eV": 10.49, "interband_onset_eV": null, "reflectance_percent": {"450 nm": 49, "550 nm": 58, "633 nm": 65, "650 nm": 64}, "permittivity_at_633_nm": {"ε1": -8.8, "ε2": 21}, "dip_in_reflectance": {"wavelength_nm": 440, "reflectance_percent": 49}, "interband_ε2": {"0.5 eV": 79, "0.75 eV": 44, "1 eV": 38, "1.25 eV": 28, "1.5 eV": 23, "2 eV": 19, "3 eV": 13, "5 eV": 4.8}, "plasmonic_quality_−ε1/ε2_at_633_nm": 0.42, "colour_CIELAB": {"L*": 81, "a*": 4, "b*": 9, "C*": 9}, "sunlight_absorbed_by_an_opaque_piece_percent": 40, "daylight_through_a_10_nm_film_percent": 30, "width_of_hyperbolic_range_eV": 0.0, "absorption_of_a_small_sphere_in_water_um2_per_um3": {"400 to 700 nm": 19, "700 to 1350 nm": 5.0}, "mean_interband_ε2_from_800_to_2500_nm": 39}, "ground_state": {"method": "r²SCAN", "program": "dft", "energy_above_hull_meV_per_atom": 106, "magnetic_order": "none"}, "notes_on_the_results": {"notes": ["The free electrons' plasma energy is 2.41 eV (2.1 along a, 2.1 along b and 2.9 along c). The plasmon is given for light polarised along c, where the crystal conducts best. That polarisation's ε₁ first rises through zero at 2.60 eV, but with an ε₂ of 8.9 that is too damped to count as a plasmon. The lowest zero that is sharp, or has little loss, is the plasmon at 10.49 eV.", "For light polarised along c, the ε₂ of the transitions between bands is already over 1 at 0.3 eV, the lowest energy that is looked at, so no onset is given. A clear window, in which it stays under 1 just above the plasmon, is looked for only where the plasmon lies under 5 eV.", "At 633 nm, depending on the polarisation, it reflects 60% along a, 66% along b and 68% along c, a contrast of 7 points by the unrounded values.", "The absorption of a small sphere of it in water has no strong, clear peak between 0.5 and 5 eV, but rises to 110 μm² per μm³ by 5 eV. The sphere's plasmon needs ε₁ near −3.5 and a small ε₂.", "From 1.23 eV to 1.81 eV, ε₁ is negative for one polarisation and positive for another, and that is the widest of several such stretches. But to count as hyperbolic it has to be larger in size than ε₂ in both, and no such range is 0.05 eV wide. Within that stretch it comes nearest at 1.52 eV, where ε is 7.8 + 24i along a, 0.56 + 24i along b and −13 + 22i along c."]}, "run_times": {"this_property": ["r²SCAN single point with independent-particle optics (16 atoms, 162 k-points, 220 bands, k·p interpolation between the k-points): 6.0 min on 4 vCPUs (Intel Xeon)."]}}